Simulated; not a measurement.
{"formula": "Li4Cu3MnO8", "space_group": "R-3m", "property": "relaxed structure and formation energy", "method": {"name": "r²SCAN+U (U = 3 eV on Cu and 1.7 eV on Mn)", "program": "dft", "known_error": "On oxides, oxysalts and halides of mono- and divalent Cu in our tests, each left out of the fit of its elements' energies, it missed measured formation enthalpies by 0.02 eV per atom on average. Its competing phases and elements may have used any of our builds. Put on one zero, their energies agreed within 0.13 meV per atom in nine of ten, but about one magnetic run in fifty ended in another state."}, "notes": ["A learned potential took the relaxation's first steps, and DFT finished it. No distortion of lower symmetry was looked for, except any that an order of spins or orbitals brings, so the crystal may be unstable against one.", "The hull is built from a list of measured and predicted phases of these elements, in the same method. Most of those were relaxed by a learned potential and then loosely by DFT, which in a few left the potential's cell as it was.", "The energies of the metals with a U, and of O₂, F₂ and Cl₂, each have a shift that is fitted to measured formation enthalpies.", "The states at the Fermi level are averaged over about 0.1 eV.", "A label such as Li1 counts that element's sites, in the structure's order.", "The formation energy is relative to bcc Li, Cu's fitted energy, Mn's fitted energy and O₂'s fitted energy.", "Our list of phases has no other structure of this formula, so none was compared.", "The relaxed crystal is itself among the listed phases, one from the Materials Project.", "r²SCAN+U can choose the wrong magnetic order, or give one to a crystal that really has none."], "caution": "Some of these results are doubtful; see the notes after them.", "values": {"formation_energy_eV_per_atom": -1.504, "energy_above_hull_meV_per_atom": 52, "band_gap_eV": 0.0, "states_at_fermi_level_per_eV_per_atom": 0.26, "unenhanced_sommerfeld_coefficient_mJ_per_K2_per_mol_of_atoms": 0.62, "density_g_per_cm3": 4.83, "volume_Å3_per_atom": 8.63, "magnetic_order": "antiferromagnetic", "kind_of_order_is_decided_in_this_method": false, "net_moment_μB_per_formula_unit": 0.0, "dimensions_of_bonding": 3, "is_polar": false, "nearest_neighbours_Å": {"Mn–O": 1.91, "Cu–O": 1.96, "Li–O": 2.06}, "neighbours": {"Li1": "6 O at 2.19 Å [LiO₆ octahedron]", "Li2": "6 O (4 at 2.06 and 2 at 2.15 Å) [LiO₆ octahedron, angles 82 to 98°]", "Cu": "6 O (2 at 1.96 and 4 at 2.05 Å) [CuO₆ octahedron, angles 82 to 98°]", "Mn": "6 O at 1.91 Å [MnO₆ octahedron]", "O1": "3 Cu at 1.96 Å and 3 Li at 2.15 Å", "O2": "1 Mn at 1.91 Å, 2 Cu at 2.05 Å and 3 Li (2 at 2.06 and 1 at 2.19 Å)"}, "shortest_distances_of_other_pairs_Å": {"Li–Cu": 2.9, "Li–Mn": 2.9, "Li–Li": 2.9, "Cu–Cu": 2.9, "Cu–Mn": 2.9}, "lowest_mixture_of_other_formulas": [{"formula": "LiCuO2", "space_group": "P2_1/c", "share_of_atoms": 0.5, "formation_energy_eV_per_atom": -1.26, "structure_is_from": "OQMD"}, {"formula": "Li2MnO3", "space_group": "C2/m", "share_of_atoms": 0.375, "formation_energy_eV_per_atom": -2.198, "structure_is_from": "the Materials Project"}, {"formula": "CuO", "space_group": "C2/c", "share_of_atoms": 0.125, "formation_energy_eV_per_atom": -0.813, "structure_is_from": "the Materials Project"}], "energy_above_that_mixture_meV_per_atom": 52}, "structure": {"cell": {"a": 5.801, "c": 14.208}, "sites": [["Li", "3a", 0, 0, 0], ["Li", "9e", 0.5, 0, 0], ["Cu", "9d", 0.5, 0, 0.5], ["Mn", "3b", 0, 0, 0.5], ["O", "6c", 0, 0, 0.2389], ["O", "18h", 0.156, 0.844, 0.577]], "relaxed_in": "r²SCAN+U (U = 3 eV on Cu and 1.7 eV on Mn)", "before_relaxation": {"source": "a calculated one from the Alexandria database", "space_group": "R-3m", "cell": {"a": 5.88, "c": 14.447}, "sites": [["Li", "3a", 0, 0, 0], ["Li", "9e", 0.5, 0, 0], ["Cu", "9d", 0.5, 0, 0.5], ["Mn", "3b", 0, 0, 0.5], ["O", "6c", 0, 0, 0.2407], ["O", "18h", 0.1572, 0.8428, 0.577]]}}, "notes_on_the_results": {"notes": ["Through its 6 O, Li1 shares edges with 6 Li and 6 Cu, and corners with 6 Mn. Through its 6 O, Li2 shares edges with 6 Li, 4 Cu and 2 Mn, and corners with 6 Cu. Through its 6 O, Cu shares edges with 6 Li, 4 Cu and 2 Mn, and corners with 6 Li. Through its 6 O, Mn shares edges with 6 Li and 6 Cu, and corners with 6 Li.", "The magnetic order is undecided, since the lowest states are too close to rank with confidence.", "The Mn ions lie on a symmetry axis and, by a rough count from the net moment, may have their d level partly filled. Uniform strains that split it led to no clearly lower state, but no run started from a Jahn–Teller distortion that alternates from ion to ion. So r²SCAN+U could have missed a gap that needs such a distortion, or an order of the orbitals or charges.", "Occupations of the d shells' natural orbitals, out of 1 for each spin, with U = 3 eV on Cu and 1.7 eV on Mn: Cu, majority 1.00 × 3, 0.99 × 2 and minority 1.00 × 3, 0.71, 0.49; Mn, majority 0.99 × 3, 0.50 × 2 and minority 0.32 × 2, 0.12 × 3.", "The electrons with a U may settle in several states, and this is the lowest that a search found in this cell.", "Its Fermi level lies about 0.3 eV above a gap of about 0.7 eV, with 2 electrons between them for every 32 atoms, and about 0.4 eV below a gap of about 0.3 eV, with 4 holes between them for every 32 atoms.", "The crystal comes out as a metal with its U, which suits insulators: a U favours moments, and an order of charges or orbitals that would open a gap can be missed."]}, "run_times": {"relaxation_and_ground_state": ["The learned potential PET-OMat, first guess at the structure, which DFT may not use (16 atoms): 6 s on 4 vCPUs (AMD EPYC).", "r²SCAN+U single point, 24 runs (spin-polarised): from 13 s (16 atoms, 108 k-points, light settings) to 42 s (32 atoms, 25 k-points, light settings) on 4 vCPUs (Intel Xeon), summing to 10 min.", "r²SCAN+U single point, 15 runs (spin-polarised): from 9 s (32 atoms, 64 k-points, light settings) to 89 s (32 atoms, 864 k-points) on 16 vCPUs (Intel Xeon), summing to 5.3 min.", "r²SCAN+U search for the lowest filling of the orbitals, 2 runs (16 k-points, spin-polarised, light settings): 26 s (32 atoms) and 67 s (16 atoms) on 4 vCPUs (Intel Xeon).", "r²SCAN+U relaxation, 3 runs (spin-polarised, 6 steps): from 20 s (16 atoms, 7×7×7 k-mesh) to 51 s (32 atoms, 196 k-points) on 16 vCPUs (Intel Xeon), summing to 92 s.", "r²SCAN+U single point (16 atoms, 5×5×5 k-mesh, light settings): 20 s on 4 vCPUs (Intel Xeon).", "r²SCAN+U single point with band energies (32 atoms, 864 k-points, bands at 98 k-points, spin-polarised): 62 s on 16 vCPUs (Intel Xeon).", "Together these used 2.9 vCPU-hours."]}}